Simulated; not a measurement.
{"subject": "a clean grain boundary", "material": "Ag (fcc)", "boundary": "Σ13 (320)[001] symmetric tilt boundary", "method": "Plane-wave PAW DFT in our DFT code, at 0 K, without vibrations or spin–orbit coupling. The cell is a periodic bicrystal of 44 atoms, with two equivalent boundaries about 13 Å apart. r²SCAN relaxed its atoms (to 0.01 eV/Å, from a shaken start in place of the program's test for saddles) and its third vector, with the other two held at r²SCAN's bulk lattice. The boundary's energy is the bicrystal's excess over the perfect crystal, on the same k-points in the plane. The work of separation is the energy to part one boundary into two faces in the same repeat, so it has no plastic work and no larger reconstruction. The faces are as the cut leaves them, and may keep part of the boundary. r²SCAN relaxed the faces on a coarser mesh, and their energy is on the bicrystal's. The values in PBEsol and RPBE are single points on r²SCAN's structures, scaled evenly to each method's own bulk volume. The bicrystal's mesh has 110 k-points, a Gaussian smearing of 0.15 eV is extrapolated to none, and the smooth cutoff's middle is 450 eV in r²SCAN, 450 eV in PBEsol and 450 eV in RPBE. The search for lower electronic states was on for these energies.", "search": "Potentials only proposed the structures. 2,111 trials, many with annealing, varied the grains' slide and the boundary's number of atoms, in repeats of up to 2 coincidence cells. Most ran on the learned potential NEP89, and the learned potential PET-MAD ranked the best. The first two searches, which were independent, ended on the same energy. r²SCAN relaxed 6 candidates, and this is the lowest that ended soundly, or the simplest within 0.003 J/m² plus 0.7% of it. The cut is the weakest that the potential found among 24 flat and wavy ones.", "lab_check": "This sort missed its lab check, of clean boundaries in metals. The median of three of our higher-energy boundaries stood for a polycrystal. The energies were measured hot, and ours are at 0 K. Works of separation are unchecked.", "our_tests": "These are of samples from all our crystals. Of 62 boundaries searched again, about three times as long and from other seeds, 4 fell by 3 to 5% in energy and no other by over 1%. In 30, grains 1.7 times as thick changed the energy by 1.3% on average (at most 6.5%), and the excess volume by 0.03 Å (10% of its mean). Relaxing 13 again, with no symmetry and the program's own tolerances and test for saddles, left 12 within 0.5%, while one grain of the other transformed. On six, VASP's r²SCAN was within 3% of our DFT code's in the work of separation, and in the energy within 4%, or 0.003 J/m² for a twin of 0.02.", "geometry": {"relation": "The upper grain is the lower one turned by 180° about the boundary's normal.", "disorientation_deg": 22.6, "lower_grain's_directions": {"x": "[001]", "y": "[2-30]"}, "r²SCAN_lattice_constants_A": [4.105, 4.105, 4.105], "in_series": ["symmetric tilt about [001], at 67.4° (the tilt angle, which is 0° on (100))"]}, "boundary_energy_J_m2": {"r²SCAN": 0.49, "PBEsol": 0.585, "RPBE": 0.389}, "work_of_separation_J_m2": {"r²SCAN": 1.75, "PBEsol": 1.91, "RPBE": 1.01}, "agreement": "The methods agree on the sign of the boundary's energy, and span 40% of r²SCAN's value. The methods agree on the sign of the work of separation, and span 51% of r²SCAN's value.", "r²SCAN_plain_faces": {"about": "r²SCAN relaxed the perfect crystal's slab, 14 Å thick or more and in its smallest repeat, at the flat cut on this plane that the potential found weakest. Where the grains' planes differ, it's the mean of their two slabs. The work to those faces is the work of that cleaving less the boundary's energy.", "work_of_cleaving_the_perfect_crystal_J_m2": 2.23, "work_of_separation_to_those_faces_J_m2": 1.74}, "r²SCAN_form": {"about": "A bond joins atoms within 3.5 Å. An atom is disturbed if its nearest shells, of twelve or more atoms, lie, as a root mean square, over a tenth of the shortest bond from their places in either grain. A hole's radius is the distance from its middle to the nearest nucleus. Counts are for one boundary.", "excess_volume_A3_per_A2": 0.26, "repeat_in_coincidence_cells": 1, "repeat's_area_A2": 30.4, "the_boundary's_plane_is": "a mirror", "disturbed_atoms_per_nm2": 26.3, "net_bonds_missing_per_nm2": 9.9, "bonds_cut_in_separation_per_nm2": 42.8, "shortest_distances_A": {"bicrystal": {"Ag–Ag": 2.62}, "bulk": {"Ag–Ag": 2.9}}, "roomiest_hole's_radius_A": {"bicrystal": 2.27, "bulk": 2.05}}, "r²SCAN_sites": {"about": "The 10 most disturbed of the boundary's unlike sites, and then the bulk's.", "columns": ["element", "height_over_the_boundary_A", "in_each_repeat", "bonds", "shortest_bond_A", "mean_bond_A", "voronoi_volume_A3", "bader_charge_e"], "rows": [["Ag", 1.31, 2, 10, 2.62, 2.82, 17.2, -0.03], ["Ag", 0.0, 1, 13, 3.04, 3.07, 20.2, 0.03], ["Ag", 0.0, 1, 11, 2.84, 2.89, 18.0, 0.0], ["Ag", 1.99, 2, 11, 2.77, 2.94, 18.9, 0.01], ["Ag", 1.45, 2, 12, 2.82, 2.93, 17.8, 0.0], ["Ag", 2.82, 2, 12, 2.81, 2.9, 17.1, 0.0], ["Ag", 3.98, 2, 12, 2.72, 2.9, 17.2, 0.0], ["Ag", 3.11, 2, 12, 2.84, 2.93, 17.8, 0.0], ["Ag", 4.36, 2, 12, 2.82, 2.91, 17.3, 0.0], ["Ag", 4.95, 2, 12, 2.82, 2.91, 17.4, 0.01], ["Ag", "bulk", null, 12, 2.9, 2.9, 17.3, 0.0]]}, "r²SCAN_other_forms": [{"repeat_in_coincidence_cells": 2, "boundary_energy_J_m2": 0.506, "excess_volume_A3_per_A2": 0.34}], "r²SCAN_structure": {"about": "The relaxed bicrystal, in Cartesian Å. One boundary lies at z = 12.79, and the other at about 0.", "cell": [[4.105, 0.0, 0.0], [-2.053, 7.4, 0.0], [0.0, 0.0, 25.579]], "atoms": ["Ag 3.08 0.38 0.00", "Ag 3.08 3.47 0.00", "Ag -1.03 6.22 1.31", "Ag 1.03 1.74 1.45", "Ag 1.03 4.50 1.99", "Ag 3.08 0.01 2.82", "Ag 3.08 2.88 3.11", "Ag -1.03 5.65 3.98", "Ag 1.03 1.18 4.36", "Ag 1.03 3.97 4.95", "Ag 1.03 6.82 5.60", "Ag 3.08 2.30 6.02", "Ag -1.03 5.10 6.76", "Ag 1.03 0.58 7.19", "Ag 1.03 3.43 7.84", "Ag 1.03 6.22 8.43", "Ag 3.08 1.75 8.81", "Ag -1.03 4.52 9.68", "Ag -1.03 7.39 9.97", "Ag 1.03 2.90 10.80", "Ag 1.03 5.66 11.34", "Ag 3.08 1.18 11.48", "Ag -1.03 7.02 12.79", "Ag -1.03 3.93 12.79", "Ag 3.08 1.18 14.10", "Ag 1.03 5.66 14.24", "Ag 1.03 2.90 14.78", "Ag -1.03 7.39 15.60", "Ag -1.03 4.52 15.90", "Ag 3.08 1.75 16.76", "Ag 1.03 6.22 17.14", "Ag 1.03 3.43 17.74", "Ag 1.03 0.58 18.39", "Ag -1.03 5.10 18.81", "Ag 3.08 2.30 19.55", "Ag 1.03 6.82 19.98", "Ag 1.03 3.97 20.63", "Ag 1.03 1.18 21.22", "Ag -1.03 5.65 21.60", "Ag 3.08 2.88 22.46", "Ag 3.08 0.01 22.76", "Ag 1.03 4.50 23.59", "Ag 1.03 1.74 24.13", "Ag -1.03 6.22 24.27"]}, "run_times": ["search for the boundary's low forms, on the learned potential NEP89 (in LAMMPS) and the learned potential PET-MAD, 2 runs: 349 to 359 s each on 16 vCPUs (AMD EPYC).", "r²SCAN relaxation of the bulk, in our DFT code (1 atoms): 17 s on 16 vCPUs (AMD EPYC).", "r²SCAN relaxation of one form of the boundary, with single points of it and of the perfect crystal, in our DFT code, 6 runs (44 to 94 atoms): 71 to 248 s each on 16 vCPUs (AMD EPYC).", "r²SCAN single points of the bicrystal and the perfect crystal, in our DFT code, 2 runs (44 to 86 atoms): 417 to 430 s each on 16 vCPUs (AMD EPYC).", "search for the weakest cut, on the learned potential PET-MAD (44 atoms): 32 s on 16 vCPUs (Intel Xeon).", "r²SCAN relaxation and single point of the cleaved cell, in our DFT code, 2 runs (25 to 44 atoms): 265 to 307 s each on 16 vCPUs (AMD EPYC, AMD EPYC 9755).", "PBEsol relaxation of the bulk, in our DFT code (1 atoms): 20 s on 16 vCPUs (AMD EPYC).", "PBEsol single points of the bicrystal and the perfect crystal, in our DFT code (44 atoms): 259 s on 16 vCPUs (AMD EPYC).", "PBEsol single point of the cleaved cell, in our DFT code (44 atoms): 139 s on 16 vCPUs (AMD EPYC).", "RPBE relaxation of the bulk, in our DFT code (1 atoms): 13 s on 16 vCPUs (AMD EPYC).", "RPBE single points of the bicrystal and the perfect crystal, in our DFT code (44 atoms): 236 s on 16 vCPUs (AMD EPYC).", "RPBE single point of the cleaved cell, in our DFT code (44 atoms): 140 s on 16 vCPUs (AMD EPYC).", "search for the perfect crystal's weakest flat cut, on the learned potential PET-MAD (25 atoms): 21 s on 8 vCPUs (AMD EPYC)."]}